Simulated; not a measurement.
{"reaction": "HfF3Cl → HfF2Cl + F", "what": "Loss of F from chlorotrifluorohafnium as a radical, in the gas", "about": "Each species is calculated as one uncharged molecule in vacuum, in its lowest form found, whatever its form in a real solid, liquid or vapour. Molecules are chosen to fill series, and some have never been made.", "series": ["Loss of F from MF3Cl as a radical, in the gas", "Loss of X from HfClX3 as a radical, in the gas", "Loss of F from HfF3Z as a radical, in the gas", "Loss of F from HfFₙCl₄₋ₙ as a radical, in the gas"], "method": {"program": "The DFT code, in Gaussian basis sets, with all electrons and scalar relativity (X2C).", "structures": "Shapes, conformers and spins were searched with the learned potential OrbMol-v2. The lowest few of each spin were then relaxed in PBE0-D3(BJ), which also gave the harmonic vibrations. That used x2c-TZVPPall on C and H, and the energies' basis on other atoms.", "energies": "Single points on those structures, each with a search for lower electronic states, in x2c-TZVPPall (quadruple zeta from K on) with added diffuse functions, and with no counterpoise correction. Open shells are unrestricted, and so is a singlet where that lowers it. Each species has the spin that is lowest in ωB97M-V, which is the main method. ωB97M(2) is a double hybrid. Its second-order term can fail badly for a partly filled d shell, above all in the first row.", "CCSD(T)": "On restricted Hartree–Fock orbitals, in x2c-TZVPPall, plus MP2's change on going to x2c-QZVPPall with added diffuse functions. Hf to Hg instead have cc-pwCVTZ-PP and cc-pwCVQZ-PP, with core potentials. The valence is correlated, with any shells just under it, and the rest is frozen. It isn't extrapolated to a complete basis.", "thermal_terms": "An ideal gas at 1 bar, of rigid rotors with PBE0-D3(BJ)'s unscaled harmonic vibrations. The entropy of modes under about 100 cm⁻¹ is damped by Grimme's formula. Only one conformer counts, so entropies and free energies of floppy molecules are rough. All the methods share these terms, and the spin–orbit shift.", "charges_and_bond_orders": "Intrinsic charges and spin populations come from the DFT code's own form of intrinsic atomic orbitals, and bond orders are Wiberg–Mayer indices in similar orbitals.", "spin_orbit_coupling": "Its shift is that of self-consistent two-component PBE0, in a triple-zeta basis with spin–orbit core potentials on heavy atoms. A light degenerate radical has its first-order lowering instead, and a free F, Cl or Br atom has its hydride's shift plus that lowering (an atom's from the DFT code's built-in PBE atom)."}, "check_against_measurements": "This reaction counts as unchecked, as the check had too few cases like it. On 30 measured transition metals' bond enthalpies (nearly all to F, Cl or methyl, and none of them to Zr or Hf), ωB97M-V is off by a mean of 18 kJ/mol (4.8%), and passes the marks that were set beforehand.", "check_of_the_search": "Of 139 random reactions that were searched again, with 2.5 times the effort and other random starts, 0 of 263 species and 2 of 32 saddles came out over 4 kJ/mol lower. The largest fall in a barrier was 41 kJ/mol (13%). The reaction enthalpies moved by a mean of 0.1 kJ/mol (0.04%). That leaves out 1 whose repeat hadn't ended.", "products_less_reactants": {"enthalpy_at_298_K_kJ_per_mol": {"ωB97M-V": 663.3, "PBE0-D3(BJ)": 647.8, "r²SCAN-D4": 661.8, "ωB97M(2)": 659.2, "CCSD(T)": 671.8}, "agreement": "The 5 values agree on its sign. They span 24 kJ/mol, or 4% of ωB97M-V's.", "its_parts_kJ_per_mol": {"ωB97M-V electronic energy": 668.6, "spin–orbit shift": -2.0, "PBE0-D3(BJ) zero-point energy": -6.8, "heating to 298 K": 3.5}, "PBE0-D3(BJ)_entropy_at_298_K_J_per_mol_K": 146, "ωB97M-V_Gibbs_energy_at_1_bar_kJ_per_mol": {"298 K": 620, "500 K": 591, "700 K": 562}, "D3(BJ)_dispersion's_part_of_PBE0's_value_kJ_per_mol": 2.0}, "the_broken_bond_in_PBE0-D3(BJ)": {"ligand": "F", "distances_Å": {"Hf–F": 1.881}, "bond_order": 0.86, "relaxed_force_constant_N_per_m": 441, "ligand's_intrinsic_charge_e": -0.48, "ligand's_Bader_charge_e": -0.7, "electronic_energy_to_part_the_unrelaxed_fragments_kJ_per_mol": 675, "their_relaxation_afterwards_kJ_per_mol": {"the rest": -22, "the ligand": 0}}, "ceilings_on_the_rate": {"method": "A rough ceiling, as no path was searched: the equilibrium constant, times the rate at which the two products would rejoin if every collision of hard spheres 5 Å across did so, and at most kT/h. A barrier to rejoining, a change of spin or the need to line up makes the real rate lower, perhaps by powers of ten. It's the forward rate alone, in the high-pressure limit, so a small molecule at a reactor's pressure can be far slower, and a surface far faster. The rates aren't checked against measurements, and an error of 10 kJ/mol changes one 8-fold at 300 °C. The methods share their entropies, whose error can be tenfold too, and isn't in the spread.", "200 °C": {"log10_of_the_rate_per_s": {"ωB97M-V": -55.7, "PBE0-D3(BJ)": -54.0, "r²SCAN-D4": -55.5, "ωB97M(2)": -55.2, "CCSD(T)": -56.6}, "spread_across_methods_in_powers_of_ten": 2.7, "in_ωB97M-V": {"set_by": "the products' parting", "ΔH_kJ_per_mol": 664, "log10_of_the_prefactor_of_exp(−ΔH/RT)_per_s": 17.6}}, "300 °C": {"log10_of_the_rate_per_s": {"ωB97M-V": -43.0, "PBE0-D3(BJ)": -41.6, "r²SCAN-D4": -42.8, "ωB97M(2)": -42.6, "CCSD(T)": -43.8}, "spread_across_methods_in_powers_of_ten": 2.2, "in_ωB97M-V": {"set_by": "the products' parting", "ΔH_kJ_per_mol": 664, "log10_of_the_prefactor_of_exp(−ΔH/RT)_per_s": 17.5}}, "400 °C": {"log10_of_the_rate_per_s": {"ωB97M-V": -34.0, "PBE0-D3(BJ)": -32.8, "r²SCAN-D4": -33.9, "ωB97M(2)": -33.7, "CCSD(T)": -34.7}, "spread_across_methods_in_powers_of_ten": 1.9, "in_ωB97M-V": {"set_by": "the products' parting", "ΔH_kJ_per_mol": 663, "log10_of_the_prefactor_of_exp(−ΔH/RT)_per_s": 17.4}}}, "species": [{"species": "HfF3Cl", "name": "chlorotrifluorohafnium", "formula": "ClF3Hf", "spin": "singlet", "starts_relaxed": {"by the learned potential": 16, "by DFT, until clearly higher": 3}, "in_PBE0-D3(BJ)": {"bonds_to_the_centre": [{"ligand": "F", "count": 3, "distances_Å": {"Hf–F": 1.881}, "bond_order": 0.86, "relaxed_force_constant_N_per_m": 441, "ligand's_intrinsic_charge_e": -0.48}, {"ligand": "Cl", "count": 1, "distances_Å": {"Hf–Cl": 2.324}, "bond_order": 1.01, "relaxed_force_constant_N_per_m": 254, "ligand's_intrinsic_charge_e": -0.37}], "angles_degrees": {"Cl–Hf–F": [110], "F–Hf–F": [109]}, "centre's_charge_e": {"intrinsic": 1.81, "Bader": 2.73}, "dipole_moment_D": 0.04, "highest_filled_level_eV": -10.06, "orbital_gap_eV": 9.0, "zero_point_energy_kJ_per_mol": 18.9, "entropy_at_298_K_J_per_mol_K": 350, "strongest_harmonic_infrared_bands_[cm⁻¹,km/mol]": [[127, 14], [168, 32], [391, 67], [665, 279], [682, 65]], "atoms_Å": "Hf 0.000 0.000 0.000; F 1.384 -1.026 -0.755; F 0.591 1.777 0.176; F -0.392 -0.679 1.710; Cl -1.888 -0.084 -1.352"}}, {"species": "HfF2Cl", "name": "chlorodifluorohafnium", "formula": "ClF2Hf", "spin": "doublet", "⟨S²⟩_in_ωB97M-V": 0.751, "starts_relaxed": {"by the learned potential": 16, "by DFT, until clearly higher": 5}, "in_PBE0-D3(BJ)": {"bonds_to_the_centre": [{"ligand": "F", "count": 2, "distances_Å": {"Hf–F": 1.883}, "bond_order": 0.87, "relaxed_force_constant_N_per_m": 429, "ligand's_intrinsic_charge_e": -0.48}, {"ligand": "Cl", "count": 1, "distances_Å": {"Hf–Cl": 2.325}, "bond_order": 1.01, "relaxed_force_constant_N_per_m": 243, "ligand's_intrinsic_charge_e": -0.38}], "angles_degrees": {"Cl–Hf–F": [121], "F–Hf–F": [118]}, "centre's_charge_e": {"intrinsic": 1.35, "Bader": 2.12}, "centre's_intrinsic_spin_population": 1.03, "dipole_moment_D": 0.06, "highest_filled_level_eV": -6.11, "orbital_gap_eV": 3.53, "zero_point_energy_kJ_per_mol": 12.2, "entropy_at_298_K_J_per_mol_K": 337, "strongest_harmonic_infrared_bands_[cm⁻¹,km/mol]": [[110, 4], [155, 5], [382, 52], [662, 218]], "atoms_Å": "Hf 0.000 0.000 0.000; F 0.874 -1.092 -1.261; F 0.039 1.862 -0.278; Cl -1.089 -0.919 1.837"}}, {"species": "F", "name": "fluorine atom", "formula": "F", "smiles": "[F]", "spin": "doublet", "⟨S²⟩_in_ωB97M-V": 0.752}], "run_times": ["search over shapes, conformers and spins, with the learned potential OrbMol-v2, 2 runs (4 to 5 atoms): 15 s each on 4 vCPUs (AMD EPYC).", "PBE0-D3(BJ) relaxations and vibrations, in the DFT code, 3 runs (1 to 5 atoms): 4 to 750 s each on 4 vCPUs (AMD EPYC).", "single points in four functionals, with PBE0's charges and bond orders, in the DFT code, 3 runs (1 to 5 atoms): 3 to 98 s each on 4 vCPUs (AMD EPYC).", "PBE0 single points without and with spin–orbit coupling, in the DFT code, 3 runs (2 to 5 atoms): 3 to 44 s each on 4 vCPUs (AMD EPYC).", "CCSD(T) in a triple-zeta basis, and MP2 in a quadruple-zeta one, in the DFT code, 2 runs (4 to 5 atoms): 46 to 132 s each on 8 vCPUs (AMD EPYC).", "CCSD(T) in a triple-zeta basis, and MP2 in a quadruple-zeta one, in the DFT code (1 atoms): 4 s on 4 vCPUs (AMD EPYC).", "PBE0-D3(BJ) single points of the two unrelaxed fragments, in the DFT code (4 atoms): 15 s on 4 vCPUs (AMD EPYC)."]}